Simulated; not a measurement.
{"formula": "Sr2Au3Ga4Sn", "space_group": "P-4m2", "property": "plasma frequency and Fermi velocity", "method": {"name": "r²SCAN", "program": "The DFT code and BoltzTraP2 26.3.1", "known_error": "In our tests on 28 metals, its plasma frequencies missed the measured ones by 13% in the median and were mostly too high, most of all in the magnets Fe and FeSn, at 1.7 and 2.6 times the measured."}, "notes": ["BoltzTraP2 interpolated the bands from 243 irreducible k-points. The sums over the Fermi surface are at 300 K, without spin–orbit coupling. The plasma frequency is Drude's, unscreened. All electrons are taken to have one mean free path λ, which isn't calculated. Correlations that make electrons heavier are left out."], "structure": {"cell": {"a": 4.46, "c": 11.07}, "sites": [["Sr", "2g", 0, 0.5, 0.258], ["Au", "1a", 0, 0, 0], ["Au", "2g", 0, 0.5, 0.624], ["Ga", "1c", 0.5, 0.5, 0.5], ["Ga", "1d", 0, 0, 0.5], ["Ga", "2g", 0, 0.5, 0.8536], ["Sn", "1b", 0.5, 0.5, 0]], "relaxed_in": "r²SCAN", "starting_structure": "a calculated one from the Alexandria database"}, "values": {"plasma_frequency_eV": 4.92, "rms_fermi_velocity_1e5_m_per_s": 7.43, "resistivity_times_mean_free_path_1e-16_ohm_m2": 15.5, "lowest_plasma_frequency_eV": 3.5, "highest_plasma_frequency_eV": 5.49, "resistivity_times_mean_free_path_along_best_axis_1e-16_ohm_m2": 12.5, "resistivity_times_mean_free_path_along_worst_axis_1e-16_ohm_m2": 29.0}, "ground_state": {"method": "r²SCAN", "program": "dft", "energy_above_hull_meV_per_atom": 9, "magnetic_order": "none"}, "notes_on_the_results": {"notes": ["The plasma frequency is 5.49 eV in the ab plane and 3.50 along c, with a root mean square of 4.92. On their own k-mesh, these sums have 0.37 states per eV and atom at the Fermi level.", "The resistivity times λ is 12.5 × 10⁻¹⁶ Ω m² in the ab plane and 29.0 along c, with a harmonic mean of 15.5."]}, "run_times": {"this_property": ["r²SCAN single point with band energies (10 atoms, 196 k-points, bands at 50 k-points): 34 s on 4 vCPUs (AMD EPYC).", "r²SCAN single point with band energies, 4 runs (10 atoms, 196 k-points): from 16 s (bands at 105 k-points) to 41 s (bands at 320 k-points) on 16 vCPUs (AMD EPYC), summing to 1.9 min.", "BoltzTraP2, band interpolation and Boltzmann transport, 3 runs (10 atoms, 6 bands): from 6 s (50 irreducible k-points) to 10 s (243 irreducible k-points) on 4 vCPUs (AMD EPYC), summing to 22 s.", "Together these used 34 vCPU-minutes."]}}